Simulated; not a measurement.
{"formula": "MnV3(PO4)4", "space_group": "Pm", "property": "magnetic ground state among collinear orders", "method": {"name": "r²SCAN+U (U = 1.7 eV on Mn and 1 eV on V)", "program": "dft", "known_error": "On oxides and halides with a U in our tests, it told rightly whether a magnet has a net moment or is an antiferromagnet in 158 of 184, missed measured ordered moments by 0.3 μB on average, and gave an order to 10 of 11 that really have none. Its competing phases and elements may have used any of our builds. Put on one zero, their energies agreed within 0.13 meV per atom in nine of ten, but about one magnetic run in fifty ended in another state."}, "notes": ["The moments are spins alone, and a site's is that within a sphere whose radius is about 0.4 of its atom's shortest bond.", "A label such as V1 counts that element's sites, in the structure's order.", "In our tests on oxides, the gap in r²SCAN with a U missed measured ones by 0.5 eV on average, and was about as often too wide as too narrow."], "caution": "Some of these results are doubtful; see the notes after them.", "structure": {"cell": {"a": 4.837, "b": 5.797, "c": 9.898, "beta": 90.77}, "sites": [["Mn", "1a", 0.0215, 0, -0.0006], ["V", "1a", 0.4383, 0, 0.5063], ["V", "1b", 0.5278, 0.5, 0.0552], ["V", "1b", 0.9392, 0.5, 0.5426], ["P", "1a", 0.5453, 0, 0.1873], ["P", "1a", 0.8716, 0, 0.6788], ["P", "1b", 0.0928, 0.5, 0.8735], ["P", "1b", 0.3668, 0.5, 0.3675], ["O", "1a", 0.178, 0, 0.6502], ["O", "1a", 0.2375, 0, 0.1711], ["O", "1a", 0.6307, 0, 0.3347], ["O", "1a", 0.811, 0, 0.8265], ["O", "1b", 0.1189, 0.5, 0.7213], ["O", "1b", 0.3002, 0.5, 0.2166], ["O", "1b", 0.6751, 0.5, 0.3937], ["O", "1b", 0.7877, 0.5, 0.9091], ["O", "2c", 0.2548, 0.2996, 0.9445], ["O", "2c", 0.2206, 0.2949, 0.4413], ["O", "2c", 0.6835, 0.211, 0.1122], ["O", "2c", 0.7229, 0.2058, 0.6031]], "relaxed_in": "r²SCAN+U (U = 1.7 eV on Mn and 1 eV on V)", "starting_structure": "a calculated one from the Materials Project"}, "values": {"magnetic_order": "ferromagnetic", "kind_of_order_is_decided_in_this_method": true, "net_moment_μB_per_formula_unit": 10.0, "magnetisation_T": 0.42, "site_moments_μB": {"Mn": 3.97, "V1": 1.5, "V2": 1.08, "V3": 1.53}, "list_of_orders": [{"order": "parallel spins", "energy_meV_per_magnetic_atom": 0}, {"order": "spins opposed in none of the V1–V3 pairs at 3.79 Å, none of the Mn–V2 pairs at 3.83 Å, none of the V2–V3 pairs at 5.19 Å and all of the Mn–V1 pairs at 5.31 Å", "energy_meV_per_magnetic_atom": 2.5}, {"order": "spins opposed in all of the V1–V3 pairs at 3.79 Å, none of the Mn–V2 pairs at 3.83 Å, all of the V2–V3 pairs at 5.19 Å and all of the Mn–V1 pairs at 5.31 Å", "energy_meV_per_magnetic_atom": 6.5}, {"order": "Mn opposed to V (spins opposed in none of the V1–V3 pairs at 3.79 Å, all of the Mn–V2 pairs at 3.83 Å, none of the V2–V3 pairs at 5.19 Å and all of the Mn–V1 pairs at 5.31 Å)", "energy_meV_per_magnetic_atom": 26}]}, "ground_state": {"method": "r²SCAN+U", "program": "dft", "energy_above_hull_meV_per_atom": 44}, "notes_on_the_results": {"notes": ["By their coarse meshes of k-points, the list's energies can be several meV off.", "This is the lowest state found from 50 collinear starts. The list's distances and energies, per Mn or V atom, are from rougher runs with fewer k-points, on the structure relaxed from parallel spins. The list leaves out further states, from +6.5 up.", "The electrons with a U may settle in several states, and this is the lowest that a search found in this cell."]}}